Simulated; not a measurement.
{"formula": "V2NiGe", "space_group": "P2_1/m", "property": "magnetic moments under pressure", "method": {"name": "r²SCAN, from cells of slightly less and more volume with the shape and atoms relaxed, at 0 K", "program": "dft", "known_error": "In our tests of r²SCAN on three strongly magnetic metals, the net moment's fall with pressure was within 12% of the measured one in two of them, but three times too small in YFe₂, and in 29 crystals whose d ln m/d ln V was 1 or more, another meta-GGA found no magnetic order in half, and typically differed by a factor of two in the rest."}, "notes": ["The remaining notes are on the crystal's structure and ground state.", "r²SCAN can give a metal moments that are too large, or that the real one lacks, and can choose the wrong order."], "caution": "The crystal's structure or ground state is in some doubt; see the notes after the results.", "structure": {"cell": {"a": 5.176, "b": 4.164, "c": 5.191, "beta": 114.54}, "sites": [["V", "2e", 0.1288, 0.25, 0.3536], ["V", "2e", 0.6353, 0.25, 0.3534], ["Ni", "2e", 0.1754, 0.25, 0.8562], ["Ge", "2e", 0.6765, 0.25, 0.8556]], "relaxed_in": "r²SCAN", "starting_structure": "a calculated one from the Alexandria database"}, "values": {"log_moment_slope_with_log_volume": 6.5, "hydrostatic_bulk_modulus_GPa": 163}, "ground_state": {"method": "r²SCAN", "program": "dft", "energy_above_hull_meV_per_atom": 36, "magnetic_order": "antiferromagnetic", "kind_of_order_is_decided_in_this_method": false}, "notes_on_the_results": {"notes": ["With 2% less and more volume (steps of 0.02 in ln V), and the shape and atoms relaxed, in the same magnetic order, the pressure changes by +3.44 and −3.07 GPa, which is a bulk modulus of 163 GPa. Each 1% of volume changes a by 0.40%, b by 0.34% and c by 0.29%, and the angles too.", "The integral of the spin density's size, which is 0.55 μB per atom, changes by −13.16% when squeezed and by +12.83% when stretched, so d ln m/d ln V is 6.50.", "The remaining notes are on the crystal's structure and ground state.", "The magnetic order is undecided, since the lowest states are too close to rank with confidence."]}, "run_times": {"this_property": ["r²SCAN relaxation in a fixed cell, 7 runs (16 atoms, 448 k-points, spin-polarised): from 47 s to 2.7 min (both of those: 4 steps) on 16 vCPUs, summing to 12 min."]}}